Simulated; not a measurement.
{"formula": "Rb4CdV5O15Cl", "space_group": "P4", "property": "spin–orbit splittings at the band edges", "method": {"name": "r²SCAN with spin–orbit coupling", "program": "dft", "known_error": "In our tests on 11 semiconductors with no atom heavier than tellurium, r²SCAN's split-off energies were typically 5% under the measured ones (in Carrier and Wei, arXiv:cond-mat/0403409), while its gaps are usually too narrow, and its spin splittings have had only one test against measurement (Sakano et al., arXiv:1205.3005)."}, "notes": ["The bands, and so the gap, were made self-consistent with spin–orbit coupling, with no atom moved.", "Coordinates of k are in the reciprocal axes of the conventional cell.", "The remaining notes are on the crystal's structure and ground state.", "In our tests on thirteen oxides of pentavalent V, the gap in r²SCAN was from 13% narrower than the measured one to 30% wider, and more often wider."], "structure": {"cell": {"a": 9.14, "c": 5.579}, "sites": [["Rb", "4d", 0.164, 0.325, 0], ["Cd", "1a", 0, 0, 0.5659], ["V", "1b", 0.5, 0.5, 0.5464], ["V", "4d", 0.1426, 0.6175, 0.5212], ["O", "1b", 0.5, 0.5, 0.2626], ["O", "2c", 0, 0.5, 0.6338], ["O", "4d", 0.1135, 0.7865, 0.624], ["O", "4d", 0.1415, 0.6155, 0.2285], ["O", "4d", 0.3097, 0.5529, 0.6354], ["Cl", "1a", 0, 0, 0.1016]], "relaxed_in": "r²SCAN", "starting_structure": "a measured one from the Crystallography Open Database"}, "values": {"r²SCAN_gap_without_the_coupling_eV": 2.41, "r²SCAN_gap_with_the_coupling_eV": 2.41, "valence_top_at": "near k = (0.5, 0.5, 0.08)", "conduction_bottom_at": "Z", "valence_spin_splitting_meV": 1, "valence_spin_splitting_coefficient_α_eV_Å": "under 0.05", "conduction_spin_splitting_meV": 0, "conduction_spin_splitting_coefficient_α_eV_Å": "under 0.05"}, "ground_state": {"method": "r²SCAN", "program": "dft", "energy_above_hull_meV_per_atom": 0, "magnetic_order": "none"}, "notes_on_the_results": {"notes": ["Without the coupling, neither edge is a threefold level that lies clear of the other bands, so no split-off energy is given.", "Spins at the valence edge: the band's two branches lie 1.0 meV apart. The edge lies 0.094 Å⁻¹ from M, where time reversal makes them meet, and under 1 meV higher than the band there. Near M they have no splitting that is linear in k, or one with a coefficient under 0.05 eV Å. The fit gives about 0.008, which is too small to be resolved here.", "Spins at the conduction edge: the band's two branches lie within 1 meV of each other. Near Z they have no splitting that is linear in k, or one with a coefficient under 0.05 eV Å."]}, "run_times": {"this_property": ["r²SCAN+SOC single point with band energies (26 atoms, 24 k-points, with a search for the band edges over many further k-points): 1.8 min on 16 vCPUs (AMD EPYC)."]}}